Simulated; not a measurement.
{"formula": "KPb2Cl5", "space_group": "Pbam", "property": "the optical frequencies, with the atoms that move in each", "method": {"name": "lattice dynamics at Γ, starting from the crystal as relaxed in BLYP", "program": "our DFT code", "run_in": "BLYP", "as_run": ["Our DFT code calculated the vibrations at Γ by perturbation theory in BLYP, for the relaxed crystal."], "in_general": "The harmonic frequencies at the zone centre of the primitive cell are calculated in the ground state's own method and magnetic order, for a metal or an insulator. They leave out the longitudinal shift, anharmonicity and the rest of the zone, so they can't show that a crystal is stable. Against 15 or more crystals' measurements, r²SCAN's and HSE06's highest frequency was typically 2 or 3% off, more if soft. Our DFT code gives the force constants, or VASP the forces on displaced atoms, from which our own scripts take them. The scripts impose the crystal's symmetry and the acoustic sum rule, and find the modes."}, "notes": ["Our DFT code calculated the vibrations at Γ by perturbation theory in BLYP, for the relaxed crystal."], "caution": "Some of these results are doubtful; see the notes after them.", "values": {"lowest_optical_vibration_at_Γ_in_cm⁻¹": 19, "highest_vibration_at_Γ_without_the_longitudinal_shift_in_cm⁻¹": 209}, "structure": {"cell": {"a": 9.893, "b": 12.716, "c": 8.96}, "sites": [["K", "4g", 0.1054, 0.3283, 0], ["Pb", "4e", 0, 0, 0.2363], ["Pb", "4h", 0.0709, 0.6649, 0.5], ["Cl", "4f", 0, 0.5, 0.2836], ["Cl", "4g", 0.1765, 0.0633, 0], ["Cl", "4h", 0.1572, 0.1093, 0.5], ["Cl", "8i", 0.1306, 0.7933, 0.2304]], "relaxed_in": "BLYP", "starting_structure": "a measured one from the Crystallography Open Database"}, "notes_on_the_results": {"notes": ["Optical vibrations at Γ in cm⁻¹, each with the element that has the largest share of its kinetic energy: 19 (49% Cl), 20 (77% Pb), 20 (74% Pb), 24 (70% Pb), 27 (85% Pb), 29 (45% Pb), 32 (60% Pb), 32 (75% Pb), 33 (55% Pb), 34 (80% Pb), 34 (50% Pb), 34 (67% Pb), 34 (66% Pb), 35 (81% Pb), 39 (50% Pb), 41 (49% Pb), 42 (49% Pb), 44 (51% Pb), 46 (36% Pb), 47 (77% Cl), 48 (55% Cl), 48 (47% Cl), 49 (56% K), 53 (52% Pb), 54 (69% K), 55 (95% Cl), 55 (60% Cl), 56 (72% K), 57 (81% Cl), 58 (44% Cl), 59 (85% Cl), 61 (52% K), 61 (52% Cl), 62 (36% Cl), 63 (43% K), 64 (80% K), 65 (47% Cl), 68 (52% K), 70 (76% K), 71 (45% Cl), 72 (52% Cl), 73 (45% K), 73 (76% Cl), 75 (40% K), 75 (81% K), 75 (79% Cl), 78 (53% Cl), 78 (73% Cl), 82 (51% Cl), 83 (53% Cl), 84 (80% Cl), 86 (86% Cl), 86 (78% Cl), 86 (86% Cl), 88 (63% Cl), 91 (96% Cl), 92 (90% Cl), 92 (87% Cl), 92 (97% Cl), 98 (97% Cl), 103 (92% Cl), 118 (71% Cl), 120 (77% Cl), 125 (87% Cl), 125 (73% Cl), 126 (92% Cl), 128 (83% Cl), 130 (97% Cl), 134 (77% Cl), 134 (97% Cl), 136 (97% Cl), 137 (93% Cl), 138 (95% Cl), 140 (95% Cl), 140 (95% Cl), 141 (77% Cl), 147 (94% Cl), 148 (87% Cl), 150 (94% Cl), 153 (96% Cl), 154 (95% Cl), 155 (92% Cl), 170 (86% Cl), 172 (82% Cl), 174 (89% Cl), 180 (92% Cl), 183 (96% Cl), 187 (98% Cl), 190 (95% Cl), 198 (94% Cl), 201 (91% Cl), 205 (96% Cl), 209 (92% Cl). In a polar crystal these are the transverse frequencies.", "The lowest frequency is too near zero to tell whether the crystal would distort, since for such a vibration a real one under 20 cm⁻¹ can't be told from an imaginary one.", "Each element's frequency in cm⁻¹, if one of its atoms moved in every primitive cell, all in step, with the other atoms held, as a root mean square over sites and directions: K 66, Pb 68 and Cl 120. The root mean square of all the frequencies at Γ, with the three acoustic ones as zero, is 104 cm⁻¹."], "on_the_method": {"caveats": ["The lowest frequency is too near zero to tell whether the crystal would distort, since for such a vibration a real one under 20 cm⁻¹ can't be told from an imaginary one."]}}, "run_times": {"this_calculation": ["Our DFT code, BLYP DFPT Γ-point phonons with their ground state (32 atoms, 12 k-points): 10 min on 16 vCPUs (AMD EPYC)."]}}